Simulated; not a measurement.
{"formula": "Ni2Si", "space_group": "P4/nmm", "property": "band gap", "method": {"name": "HSE06, without phonons or spin–orbit coupling", "program": "dft", "known_error": "In our tests HSE06 closed several narrow gaps, of up to 0.3 eV, and an optical one of 0.75 eV. A zero can also be false where the real crystal has a lower symmetry."}, "structure": {"origin_choice": 2, "cell": {"a": 3.404, "c": 5.818}, "sites": [["Ni", "2a", 0.75, 0.25, 0], ["Ni", "2c", 0.25, 0.25, 0.3596], ["Si", "2c", 0.25, 0.25, 0.7395]], "relaxed_in": "r²SCAN", "starting_structure": "a calculated one from the Alexandria database"}, "values": {"band_gap_eV": 0.0}, "measured": ["Measured on Ni2Si (Pnma): band gap 0 eV (metallic, no gap)."], "ground_state": {"method": "r²SCAN", "program": "dft", "energy_above_hull_meV_per_atom": 63, "band_gap_eV": 0.0, "magnetic_order": "none"}, "notes_on_the_results": {"notes": ["The remaining notes are on the crystal's structure and ground state.", "The crystal lies 63 meV per atom above another structure of this formula, a measured one (COD 2310985) in space group Pnma."]}, "run_times": {"this_property": ["HSE06 single point with band energies (6 atoms, 216 k-points, bands at 8 k-points): 71 s on 16 vCPUs (AMD EPYC)."]}}